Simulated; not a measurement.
{"title": "Selective deposition: binding and first reactions of pyridine on amorphous Si₃N₄ with 4.3 NH₂ and 4.3 NH per nm²", "notation": "py is pyridine.", "series": [{"series": "Selective deposition: pyridine on each surface", "what_changes": "the surface"}, {"series": "Selective deposition: each inhibitor on amorphous Si₃N₄ with 4.3 NH₂ and 4.3 NH per nm²", "what_changes": "the inhibitor"}], "method": {"slab": "The slab was cut from a glass that learned NEP potentials quenched from the melt, and that r²SCAN+rVV10 relaxed to zero stress. Its lower part is held, and the cut bonds there are capped with H. The learned PET-MAD-S 1.6 annealed both the glass and the slab's top, and r²SCAN+rVV10 then chose among several forms. For this record DFT relaxed all but the 39 held atoms of the slab's 105 (Si₃₁N₄₆H₂₈), in a periodic cell of 10.73 by 10.87 Å at 87° (1.16 nm²) that is 30 Å high.", "dft": "Plane-wave PAW DFT, with a cutoff of 510 eV (around which the plane waves fade out), the Γ point alone, Gaussian smearing of 0.01 eV and a dipole correction. Each gas is one molecule in a box, at the same cutoff. Structures were converged on r²SCAN+rVV10's own forces, to 0.03 eV/Å unless a doubt says otherwise, by our optimiser, in which a learned potential only chooses the next point. Each energy is then a single point with a search for lower electronic states, magnetic ones included. The values in HSE06-D3(BJ), optB88-vdW, rev-vdW-DF2 and ωB97M-V are such single points on r²SCAN+rVV10's structures, and not those methods' own minima or saddles.", "search_for_poses": "Poses of the whole molecule were proposed by the learned potential PET-MAD-S 1.6.0 and another learned potential, from 240 starts and by brief heating. DFT relaxed 6 of the lowest. The bound state is the lowest that stayed whole, of those and of the reactions' own starts, and a lower one may exist.", "search_for_reactions": "None of the sorts of reaction that we search suits this molecule and face, so only its binding was calculated. That doesn't show that it can't react.", "states": "All of these are r²SCAN+rVV10's, unless a key names another method. An atom's number is its place in the cell, and a bonded neighbour is any atom within about 1.3 times the sum of the covalent radii, which at a saddle can be a mere contact. An imaginary wavenumber is from DFT's curvature along a direction that the optimiser's model gave, so its size is a lower limit. A slab's gap and edges are those of the whole thin slab at its k-points, surface states and underside included, so they aren't the material's own. Where a molecule has no bound empty level, its LUMO is a state of its box. The dipole is the whole cell's, and is positive where its positive end is on top. Positions are those of the molecule and the atoms that hold it, with the vacuum along +z."}, "known_errors": ["This method's transition states missed our check against measurements: r²SCAN+rVV10 put 18 of 19, mostly of small molecules on silicon and metals, lower against the gas than experiments do, and was off by 0.38 eV on average (76% of their mean size, or 3.7 decades in a rate at 250 °C), and rev-vdW-DF2 by 0.30 eV (59%). A second check judged r²SCAN+rVV10's mean errors by pass marks that we fixed beforehand. Its measurements are mostly of small molecules, and its desorptions mostly of weakly bound ones, near 200 K. The 55 free-energy barriers to desorption from metals were 22% off, mostly too high, which passes, but is no better than guessing one value for all (rev-vdW-DF2 was 30% off, mostly too low, and misses). Without Au and Ag r²SCAN+rVV10's error is 32%, which would miss. The 31 on bare oxides and graphite were 18% off, which passes (rev-vdW-DF2 was 29% off, and misses). The 20 prefactors of desorption were 1.5 decades off, mostly too high, which only just passes, but is no better than guessing one value for all. The 16 free-energy barriers to a first reaction on metals were 26% off, mostly too low, which misses (rev-vdW-DF2 was 26% off, mostly too low, and misses). The 14 free-energy barriers to a layer's decomposition on metals were 51% off, mostly too high, which misses, and is no better than guessing one value for all (rev-vdW-DF2 was 50% off, and misses). The worst was four times too high, in a perfect layer that left its fragments no free site, and 3 more layers gave no value. The 10 chances that a precursor reacts at a collision were 4.2 decades off, too high in 8, which misses, and is no better than guessing one value for all (rev-vdW-DF2 was 4.0 decades off, too high in 8, and misses). About half of those references are our estimates from the dose that saturates a face, whereas the calculation is for its best site. The 12 chances that H₂ or CH₄ reacts at a collision with a metal were 1.6 decades off, too high in 12, which passes (rev-vdW-DF2 was 1.0 decades off, too high in 10, and passes). The 43 full layers' densities were 27% off, which misses. On metals the outcome was right for 42 of 43 molecules that react on heating, and 18 of 27 that leave whole, which misses. Another 5 of its slowest cases hadn't ended. No rate was checked for a precursor of Mo, Ru or Hf, on a native oxide, or for any precursor on a layer.", "In r²SCAN+rVV10, 39 bound states moved by 0.02 eV on average (1% of the binding), and by 0.2 eV at most. The tops of 34 fastest reactions moved by 0.11 eV (11% of the barrier): four were lower by 0.1 to 0.5 eV, and three were higher, the worst by 0.8 and 1.2 eV. Once a slower reaction's top fell by 0.5 eV, which made it the fastest. Both searches share their potentials and their rules for sites, so they can miss the same path.", "Outside the rates, energies are electronic ones, extrapolated to no smearing, with no zero-point, thermal or entropy terms and no spin–orbit coupling. They hold for this slab and coverage, and the slab's size wasn't varied for this case.", "The face is one ideal slab, without steps, defects or impurities other than any that its description names, and it carries one such molecule in each cell.", "These are calculated steps on ideal slabs, and no forecast of whether or where a film grows, even where the methods agree. A rule that we built on such steps called 22 of 50 published cases of selective deposition rightly (44%), where always saying “no selectivity” gets 25.", "The Si₃N₄ slab isn't in its lowest form. The values here count from the slab as it was prepared, unless they say otherwise."], "doubts": ["This is one patch of 1.2 nm² of one glass, whose sites differ from each other and from other patches'. Its top has tetrahedra that share an edge, which may be unusually reactive."], "binding": {"value": {"quantity": "adsorption energy, which is negative where it binds. With its sign turned it's the barrier to desorption, if none lies in the way of adsorption", "eV": {"r²SCAN+rVV10": -0.68, "HSE06-D3(BJ)": -0.72, "optB88-vdW": -0.75, "rev-vdW-DF2": -0.63, "ωB97M-V": -0.72}, "agreement": "The slab's 5 methods with dispersion agree on the sign, and span 0.12 eV, or 18% of r²SCAN+rVV10's value."}, "relaxed_poses_above_the_lowest_in_r²SCAN+rVV10_eV": "0.00, 0.02, 0.05, 0.08, 0.12, 0.19. These are the relaxations' own energies, before any search for a lower magnetic state.", "held_by": "1 bond between its N and the face's Si", "shortest_distances_Å": {"its N to the face's Si": 2.22}, "states": {"the surface alone": {"bonded_neighbours_Å": {"Si69": "N50 1.73, N70 1.74, N72 1.74, N57 1.78, Si59 2.41"}, "bader_charges_e": {"Si69": 3.18}, "gap_eV": {"r²SCAN+rVV10": 3.77, "HSE06-D3(BJ)": 4.4}, "band_edges_from_the_vacuum_eV": {"r²SCAN+rVV10": {"highest_filled": -4.53, "lowest_empty": -0.76}, "HSE06-D3(BJ)": {"highest_filled": -5.15, "lowest_empty": -0.75}}, "dipole_e_Å": 0.48}, "the free molecule": {"bonded_neighbours_Å": {"N109": "C108 1.33, C110 1.33", "C110": "H115 1.09, N109 1.33, C111 1.39"}, "bader_charges_e": {"N109": -1.24, "C110": 0.58}, "homo_lumo_gap_eV": {"r²SCAN+rVV10": 4.56, "HSE06-D3(BJ)": 5.78}}, "the bound molecule": {"bonded_neighbours_Å": {"Si69": "N72 1.75, N70 1.76, N57 1.80, N50 1.82, N109 2.22, Si59 2.47", "N109": "C108 1.34, C110 1.34, Si69 2.22", "C110": "H115 1.08, N109 1.34, C111 1.39"}, "bader_charges_e": {"Si69": 3.17, "N109": -1.36, "C110": 0.53, "sum over the atoms from the gas": 0.0}, "gap_eV": {"r²SCAN+rVV10": 2.08, "HSE06-D3(BJ)": 3.08}, "dipole_e_Å": 0.92}}, "vibrations": {"method": "r²SCAN+rVV10, harmonic, with imaginary wavenumbers written as negative", "moving_atoms": "C5H5NSi", "zero_point_energy_less_the_reactants_eV": 0.05, "wavenumbers_per_cm": [3188, 3181, 3170, 3166, 3159, 1633, 1609, 1508, 1471, 1369, 1321, 1228, 1169, 1092, 1087, 1054, 1028, 1024, 1018, 986, 896, 779, 718, 665, 649, 635, 536, 449, 401, 395, 207, 185, 115, 77, 62, 39]}, "positions_Å": "N50 1.01 9.69 11.74; N57 3.03 7.98 12.14; Si59 -0.09 8.58 12.45; Si69 2.20 9.29 13.06; N70 2.93 10.87 13.32; N72 0.78 8.76 13.95; C106 4.72 7.63 17.05; C107 4.54 8.99 16.86; C108 3.85 9.43 15.74; N109 3.37 8.59 14.82; C110 3.54 7.27 15.00; C111 4.20 6.75 16.10; H112 5.26 7.25 17.91; H113 4.93 9.71 17.57; H114 3.69 10.48 15.52; H115 3.12 6.62 14.24; H116 4.30 5.68 16.20"}, "rates": {"about": "Rates are by transition-state theory, from each named method's energies on r²SCAN+rVV10's structures, with a value for each temperature. The spread is the range of the methods' logarithms. rev-vdW-DF2 and optB88-vdW are close kin, so their agreement shows little. Gases are ideal, with their translation, rigid rotation, symmetry number and spin. Calculated vibrations are r²SCAN+rVV10's harmonic ones, of the whole molecule and of the surface's light atoms that it engages. A small imaginary one counts as real, and any under 50 cm⁻¹ is raised to that. Every site is taken to cover 0.2 nm², to match the calculated one, to ignore its neighbours and to trap each molecule that strikes it while it's empty. Desorption follows from that by detailed balance. “At once” marks a constant over kT/h, about 10¹³ s⁻¹, where this theory fails and no spread is given. Tunnelling, other conformers and a weakly bound molecule's free gliding are left out, so the spread isn't the whole error. These are single steps on an ideal face, and not rates of growth.", "celsius": [150, 250, 350, 450], "gas_pressure_Pa": 10, "log10_collisions_with_a_site_per_second": [4.5, 4.4, 4.4, 4.3], "the_whole_molecule": {"vibrations": "calculated", "entropy_of_adsorption_J_per_mol_K_at_250_C_and_1_bar": -168, "desorption": {"log10_prefactor_per_second_at_250_C": 17.0, "arrhenius_activation_energy_eV_at_250_C": {"r²SCAN+rVV10": 0.56, "rev-vdW-DF2": 0.51, "optB88-vdW": 0.63, "HSE06-D3(BJ)": 0.6, "ωB97M-V": 0.6}, "log10_rate_constant_per_second": {"r²SCAN+rVV10": [10.3, 11.6, 12.4, 13.0], "rev-vdW-DF2": [10.9, 12.1, 12.9, "at once"], "optB88-vdW": [9.5, 10.9, 11.9, 12.6], "HSE06-D3(BJ)": [9.8, 11.2, 12.1, 12.8], "ωB97M-V": [9.8, 11.2, 12.1, 12.8], "spread": [1.4, 1.2, 1.0, null]}}, "log10_share_of_sites_taken_if_it_did_not_react": {"r²SCAN+rVV10": [-5.8, -7.2, -8.1, -8.7], "rev-vdW-DF2": [-6.5, -7.7, -8.5, -9.1], "optB88-vdW": [-5.0, -6.5, -7.5, -8.2], "HSE06-D3(BJ)": [-5.4, -6.8, -7.8, -8.4], "ωB97M-V": [-5.3, -6.8, -7.7, -8.4], "spread": [1.5, 1.2, 1.0, 0.9]}}}, "run_times": ["placing of the adsorbate's starts, by geometry alone: 2 s on 4 vCPUs (AMD EPYC).", "relaxations with a learned potential, and not DFT, 2 runs (116 atoms): 2 to 42 s each on one shared H100.", "anneals by molecular dynamics, and relaxations with a learned potential, and not DFT (116 atoms): 34 s on one shared H100.", "search for poses with the learned potential PET-MAD-S 1.6.0 and D3 (116 atoms): 1,488 s on 16 vCPUs (Intel Xeon).", "r²SCAN+rVV10 relaxation, with the learned potential PET-MAD choosing the steps, 8 runs (105 to 116 atoms): 32 to 50 s each on 16 vCPUs (AMD EPYC).", "r²SCAN+rVV10 single point, with a search for lower electronic states, 3 runs (105 to 116 atoms): 37 to 51 s each on 16 vCPUs (AMD EPYC).", "r²SCAN+rVV10 relaxation of a molecule in the DFT code, with the learned potential PET-MAD choosing the steps (11 atoms): 20 s on 8 vCPUs (AMD EPYC).", "r²SCAN+rVV10 single point of a molecule in the DFT code, with a search for lower electronic states (11 atoms): 25 s on 8 vCPUs (AMD EPYC).", "r²SCAN+rVV10 force constants by finite differences in the DFT code, 2 runs (105 to 116 atoms): 40 to 462 s each on 16 vCPUs (AMD EPYC).", "r²SCAN+rVV10 force constants by finite differences in the DFT code (11 atoms): 216 s on 8 vCPUs (AMD EPYC).", "rev-vdW-DF2 single point, with a search for lower electronic states, 2 runs (105 to 116 atoms): 24 to 29 s each on 16 vCPUs (AMD EPYC).", "optB88-vdW single point, with a search for lower electronic states, 2 runs (105 to 116 atoms): 27 to 30 s each on 16 vCPUs (AMD EPYC).", "HSE06-D3(BJ) single point, with a search for lower electronic states, 2 runs (105 to 116 atoms): 12 to 16 s each on one H200.", "ωB97M-V single point, with a search for lower electronic states, 2 runs (105 to 116 atoms): 25 to 26 s each on one H200.", "rev-vdW-DF2 single point of a molecule in the DFT code, with a search for lower electronic states (11 atoms): 17 s on 8 vCPUs (AMD EPYC).", "optB88-vdW single point of a molecule in the DFT code, with a search for lower electronic states (11 atoms): 18 s on 8 vCPUs (AMD EPYC).", "HSE06-D3(BJ) single point of a molecule in the DFT code, with a search for lower electronic states (11 atoms): 16 s on 8 vCPUs (AMD EPYC).", "ωB97M-V single point of a molecule in the DFT code, with a search for lower electronic states (11 atoms): 44 s on 8 vCPUs (AMD EPYC)."]}